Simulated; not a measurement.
{"formula": "PdPt2Zn", "space_group": "P4/mmm", "property": "Bader charges", "method": {"name": "r²SCAN, with Bader's analysis of the density", "program": "our DFT code", "known_error": "In our tests on over 100 crystals, our DFT code's and VASP's mean charges of an element differed by 0.01 e in the median, and by about 0.3 e at most, in perchlorates, where our DFT code's match a calculation with all the electrons."}, "notes": ["A Bader charge is not an oxidation state: in a salt it's usually smaller, and in an alloy it also counts how the atoms share the space.", "Our own script averages the atoms' charges, and gives any maximum of the density on a bond between two like atoms of a non-metal or metalloid to those atoms.", "Electrons between the atoms, as in an electride, count as an atom's unless the density has a maximum there.", "The values leave out spin–orbit coupling."], "values": {"mean_charges_e": {"Pd": -0.02, "Pt": -0.37, "Zn": 0.75}, "mean_basin_volumes_Å3": {"Pd": 14.5, "Pt": 17.1, "Zn": 10.1}}, "structure": {"cell": {"a": 3.894, "c": 3.873}, "sites": [["Pd", "1a", 0, 0, 0], ["Pt", "2e", 0, 0.5, 0.5], ["Zn", "1c", 0.5, 0.5, 0]], "relaxed_in": "r²SCAN", "starting_structure": "a calculated one from the Alexandria database"}, "ground_state": {"method": "r²SCAN", "program": "our DFT code", "energy_above_hull_meV_per_atom": 24, "magnetic_order": "none"}, "run_times": {"this_property": ["Our DFT code, r²SCAN single point with Bader charges (4 atoms, 3,456 k-points): 17 s on 4 vCPUs (AMD EPYC)."]}}